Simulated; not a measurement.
{"formula": "NaGe(CO3)(PO4)", "space_group": "P2_1/m", "property": "effective masses", "method": {"name": "r²SCAN without spin–orbit coupling or phonons, as the bare bands' conductivity masses, averaged over each edge's carriers at 300 K", "program": "The DFT code and BoltzTraP2 26.3.1", "known_error": "We have no test on bands as narrow as its holes', whose masses depend strongly on the functional, and whose real carriers often hop as small polarons, while in our tests the electrons' masses of 12 semiconductors were 8% off HSE06's."}, "notes": ["A carrier's mass is the harmonic mean over directions.", "The distance to the next band is the least at one k-point, among the states within 0.1 eV of the edge.", "Values are capped at 50 mₑ. A heavier mass is only rough, and the interpolation's noise can make it far too light.", "Coordinates of k are in the reciprocal axes of the conventional cell.", "The remaining notes are on the crystal's structure and ground state.", "The gap in r²SCAN is typically 20 to 30% too narrow, by our tests."], "caution": "Some of these results are doubtful; see the notes after them.", "structure": {"cell": {"a": 4.893, "b": 6.144, "c": 8.885, "beta": 92.16}, "sites": [["Na", "2e", 0.0586, 0.25, 0.3847], ["Ge", "2e", 0.7597, 0.25, 0.8386], ["C", "2e", 0.6116, 0.25, 0.584], ["P", "2e", 0.2836, 0.25, 0.0662], ["O", "2e", 0.1051, 0.25, 0.9225], ["O", "2e", 0.4547, 0.25, 0.7001], ["O", "2e", 0.5367, 0.25, 0.4504], ["O", "2e", 0.584, 0.25, 0.0197], ["O", "2e", 0.8745, 0.25, 0.6309], ["O", "4f", 0.2266, 0.0561, 0.169]], "relaxed_in": "r²SCAN", "starting_structure": "a calculated one from the Alexandria database"}, "values": {"electron_mass_mₑ": 0.71, "electron_masses_by_direction_mₑ": {"along b": 0.55, "at 5° from c": 0.73, "at 5° from the normal to the bc plane": 0.95}, "electron_density_of_states_mass_mₑ": 0.71, "effective_density_of_conduction_states_at_300_K_per_cm3": 1.5e+19, "conduction_bottom_at": "Γ", "distance_to_the_next_conduction_band_eV": 0.9, "hole_mass_mₑ": 31, "hole_masses_by_direction_mₑ": {"at 8° from the normal to the ab plane": 22, "along b": 24, "at 8° from a": "over 50"}, "hole_density_of_states_mass_mₑ": 35, "effective_density_of_valence_states_at_300_K_per_cm3": 5.1e+21, "valence_top_at": "near k = (0.5, 0.28, −0.5)", "distance_to_the_next_valence_band_eV": 0.0}, "ground_state": {"method": "r²SCAN", "program": "dft", "energy_above_hull_meV_per_atom": 28, "magnetic_order": "none"}, "notes_on_the_results": {"notes": ["Holes, whose edge lies at a point near k = (0.5, 0.28, −0.5): 21.8 mₑ at 8° from the normal to the ab plane, 24.4 along b and 88 at 8° from a, with a harmonic mean of 30.6. Their density-of-states mass, with all bands and valleys, is 34.5 mₑ. At the edge's own wavevector, the next band lies 0.05 eV lower. Among the states within 0.1 eV of the edge, that vertical distance falls to zero.", "HSE06 puts the valence top at zone-boundary point k = (0.5, 0, 0), so the holes' masses may differ from these.", "The remaining notes are on the crystal's structure and ground state.", "The crystal's relaxation began in space group P2_1 with 22 atoms in the primitive cell, and ended within 0.03 Å of the higher symmetry of space group P2_1/m."]}, "run_times": {"this_property": ["r²SCAN single point with band energies, 5 runs (22 atoms, 36 k-points): from 18 s (bands at 66 k-points) to 38 s (bands at 320 k-points) on 16 vCPUs (Intel Xeon), summing to 2.4 min.", "r²SCAN single point with band energies (22 atoms, 36 k-points, bands at 1 k-point): 29 s on 4 vCPUs (Intel Xeon).", "BoltzTraP2, band interpolation and Boltzmann transport (22 atoms, 8 bands, 587 irreducible k-points): 9 s on 4 vCPUs (AMD EPYC).", "Together these used 41 vCPU-minutes."]}}